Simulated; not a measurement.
{"formula": "KCu4S3", "space_group": "P4/mmm", "property": "Raman spectrum", "method": {"name": "harmonic modes at Γ, from force constants by perturbation theory in r²SCAN", "program": "The DFT code, with our own scripts for the modes and their symmetries", "known_error": "In our tests on 8 metals, half of 23 measured Raman lines were met within 2.1%, but three were 13 to 15% off."}, "notes": ["Only a few kinds of bond are examined in naming a mode's motion, so it may also stretch others.", "The lines' areas aren't calculated.", "The k-points can move a metal's low modes far: in our tests a denser mesh raised one by half in one metal, and made a large imaginary one real in another."], "caution": "Some of these results are doubtful; see the notes after them.", "values": {"lines_allowed_by_symmetry": 6, "strongest_line_cm-1": null, "strongest_line_percent_of_area": null, "strongest_line_efficiency_1e-9_per_cm_per_sr": null, "total_efficiency_1e-9_per_cm_per_sr": null, "lines": [{"frequency_cm-1": 61, "symmetry": "Eg", "kinetic_energy_and_motion": "Cu 85%, S 15%"}, {"frequency_cm-1": 92, "symmetry": "Eg", "kinetic_energy_and_motion": "Cu 89%"}, {"frequency_cm-1": 96, "symmetry": "B1g", "kinetic_energy_and_motion": "Cu 100%"}, {"frequency_cm-1": 105, "symmetry": "A1g", "kinetic_energy_and_motion": "Cu 89%"}, {"frequency_cm-1": 262, "symmetry": "Eg", "kinetic_energy_and_motion": "S 74%, Cu 26%; stretches Cu–S"}, {"frequency_cm-1": 279, "symmetry": "A1g", "kinetic_energy_and_motion": "S 89%; stretches Cu–S"}], "optical_modes_by_where_symmetry_allows_them": {"Raman": "2A1g + B1g + 3Eg", "infrared": "3A2u + 4Eu", "neither Raman nor infrared": "B2u"}}, "structure": {"cell": {"a": 3.849, "c": 9.335}, "sites": [["K", "1a", 0, 0, 0], ["Cu", "4i", 0, 0.5, 0.3402], ["S", "1b", 0, 0, 0.5], ["S", "2h", 0.5, 0.5, 0.2062]], "relaxed_in": "r²SCAN", "starting_structure": "a calculated one from the Materials Project"}, "ground_state": {"method": "r²SCAN", "program": "dft", "energy_above_hull_meV_per_atom": 3, "magnetic_order": "none"}, "notes_on_the_results": {"notes": ["In r²SCAN the crystal has no gap, so any laser would be in resonance.", "A separate calculation of its harmonic spectrum, by frozen waves, found no imaginary mode at its own wavevectors."]}, "run_times": {"this_property": ["r²SCAN DFPT Γ-point phonons with their ground state (8 atoms, 648 k-points): 13 min on 16 vCPUs (Intel Xeon)."]}}